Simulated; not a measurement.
{"fragment": "TiF3", "formula": "TiF3", "face": "C54-TiSi₂(111)", "about": "Part of a network of reactions for the thermal atomic layer deposition of TiSi2 on itself. The slab was cut from the crystal at rev-vdW-DF2's lattice (a = 4.805, b = 8.267, c = 8.541 Å), and is 6.9 Å thick, with its lowest 42% of atoms held and Si outermost. In rev-vdW-DF2 it had the lowest surface energy of 26 endings of 9 low-index faces that aren't polar, each in its smallest cell, at chemical potentials midway between those of the film's equilibria with its two neighbouring solids. In rev-vdW-DF2's tests of this slab with Cl, CO and an adatom, a finer k-mesh than the energies' moved an energy of adsorption by up to 0.01 eV (1.1%), a wider cell (where the site was the same) by 0.006 eV (0.5%), and more held layers by 0.04 eV (3.5%), where the percentages are of those energies' mean size. The film is taken to be this form of the crystal, though it may grow in another, or be amorphous.", "method": "Plane-wave PAW DFT. rev-vdW-DF2 made the structures and vibrations, from starts that learned potentials proposed, and r²SCAN+rVV10, optB88-vdW and RPBE are single points on those structures. optB88-vdW is close kin to rev-vdW-DF2, so their agreement shows little, and RPBE has no dispersion, so it binds large fragments too weakly. A star marks what is adsorbed. Each fragment is alone in its cell on a clean face, where a film that grows is crowded and rough. Energies are electronic, with no zero-point energy unless they say so. The slab is Ti24Si48, with its lowest 30 atoms held, in a cell of 1.36 nm² by 22.5 Å, with a dipole correction. Its k-mesh is 2×2 shifted for structures and 3×3 for energies, which are extrapolated from a Gaussian smearing of 0.2 eV. Each energy had a search for lower electronic states. rev-vdW-DF2's also tested for a magnet, and the other methods have spin only where it found one. Free molecules and solids were relaxed in rev-vdW-DF2 too, in cells and meshes of their own, and each method has one cutoff for them and the slab. Atoms count as bonded within 1.22 times the sum of their covalent radii plus 0.1 Å, and hollows of different stacking aren't told apart. Wavenumbers are with the slab held still, so by the reduced mass the stretch of a bond to one of its atoms is too low, by up to about half where that atom is much the lighter.", "search": "The learned potential PET-MAD relaxed 112 starts, which were made by docking it at random sites. It then tried 64 changes to the lowest. Another learned potential relaxed 144 more starts. DFT relaxed 5 of the proposed structures.", "known_errors": ["Against 9 binding energies of H, O and small molecules on Ru, Rh and Ir, derived from measurements, the mean absolute error was 0.33 eV (29% of the mean size) in rev-vdW-DF2, 0.49 (43%) in r²SCAN+rVV10, 0.33 (29%) in optB88-vdW and 0.29 (25%) in RPBE. In rev-vdW-DF2, all of them were too strong. RPBE's error is mostly that of NH₃ and two alkanes, which it binds too weakly or not at all. In rev-vdW-DF2, 7 differences between them of over 0.2 eV (0.61 on average) were 25% off, and 100% had the right sign. So rev-vdW-DF2 missed our pass mark (0.2 eV and 25%, with differences under 50% off and 85% right in sign). Trends between faces are barely tested. No measured case had a halogen, a precursor or a large ligand, or was on Mo or a compound.", "In all 26 whole reactions that were checked against tabulated enthalpies (of metal halides, carbonyls and RuO₄), all four methods put the way from the gaseous precursor to the film too far uphill, by a mean 1.6 to 1.9 eV a molecule (47% to 57% of the mean size). Their spread doesn't show this error, and how it's shared among the steps is unknown.", "A random 75 early fragments were searched again, about three times as hard and from another seed. In rev-vdW-DF2 that found a state over 0.1 eV lower (3% of a mean formation energy) in 6 of them, by at most 0.8 eV. The larger ones among them had had about 50 to 65 starts on PET-MAD, where later ones have 112."], "first_starts_that_became_something_else_on_PET-MAD": {"TiF2* + F*": 4}, "adsorption_energy_eV": {"reaction": "TiF3(g) → TiF3*", "unpaired_electrons_in_the_gas": 1, "rev-vdW-DF2": -1.77, "r²SCAN+rVV10": -1.78, "optB88-vdW": -1.79, "RPBE": -1.14, "range": "0.65 eV, 40% of their mean size (0.02 eV without RPBE)", "signs": "agree"}, "formation_energy_eV": {"reaction": "Ti(solid) + 3 HF(g) → TiF3* + 1.5 H2(g)", "rev-vdW-DF2": -4.97, "r²SCAN+rVV10": -5.26, "optB88-vdW": -5.25, "RPBE": -4.51, "range": "0.75 eV, 15% of their mean size (0.29 eV without RPBE)", "signs": "agree"}, "desorption": {"about": "Whole, by detailed balance with an ideal gas, assuming that every collision sticks with no barrier, on 15 sites a nm². It may react sooner. The adsorbate's atoms vibrate harmonically on a rigid slab, with imaginary modes and those under 50 cm⁻¹ raised to that, which understates the entropy of what is loosely bound.", "°C": [200, 300, 400], "rev-vdW-DF2_zero_point_change_on_adsorbing_eV": 0.03, "free_energy_of_adsorption_at_10_Pa_eV": {"rev-vdW-DF2": [-0.51, -0.26, -0.02], "r²SCAN+rVV10": [-0.52, -0.27, -0.03], "optB88-vdW": [-0.53, -0.28, -0.04], "RPBE": [0.12, 0.37, 0.61]}, "log10_rate_constant_per_s": {"rev-vdW-DF2": [-1.5, 1.6, 3.7], "r²SCAN+rVV10": [-1.7, 1.5, 3.6], "optB88-vdW": [-1.8, 1.4, 3.5], "RPBE": [5.2, 7.1, 8.4], "range": [7.0, 5.7, 4.9], "range_without_RPBE": [0.3, 0.2, 0.2]}}, "in_rev-vdW-DF2": {"bonded": "Ti to 2 Si and 1 Ti", "bonds_to_the_slab_Å": {"Ti1–Ti(s)": [2.88], "Ti1–Si(s)": [3.0, 3.06]}, "own_bonds_Å": {"Ti1–F2": 1.78, "Ti1–F3": 1.78, "Ti1–F4": 1.78}, "bader_charge_e": 0.01, "bader_charges_e": {"Ti1": 1.9, "F2": -0.63, "F3": -0.63, "F4": -0.64}, "work_function_eV": {"clean": 4.68, "with_it": 5.12}, "d_band_centre_of_the_bonded_atoms_when_clean_eV": 1.13, "largest_move_of_a_slab_atom_Å": 0.05, "wavenumbers_cm-1": "35 41 44 106 115 121 173 178 236 644 703 716", "poses_and_their_eV_above_it_on_the_structures_mesh": [["Ti to 2 Si and 1 Ti", 0.0], ["Ti to 2 Si and 1 Ti; F to 1 Ti", 0.17], ["Ti to 2 Si", 0.3]], "structure_Å": "Ti1 0.00 0.00 1.81; F2 -1.28 0.96 2.58; F3 -0.10 -1.70 2.32; F4 1.58 0.66 2.30; Ti(s) -0.50 0.45 -0.99; Si(s) 1.40 -1.08 -0.62; Si(s) -2.16 -1.20 0.00"}, "run_times": ["a search for a fragment's poses with the learned potential PET-MAD (76 atoms): 480 s on 16 vCPUs (AMD EPYC).", "relaxations with a learned potential, and not DFT (76 atoms): 18 s on one shared H100.", "rev-vdW-DF2 relaxation of a slab, 6 runs (72 to 76 atoms): 25 to 241 s each on 16 vCPUs (AMD EPYC).", "rev-vdW-DF2 single point on a slab, with a search for lower electronic states, 3 runs (72 to 76 atoms): 15 to 356 s each on 16 vCPUs (AMD EPYC).", "r²SCAN+rVV10 single point on a slab, with a search for lower electronic states, 2 runs (72 to 76 atoms): 68 to 140 s each on 16 vCPUs (AMD EPYC).", "optB88-vdW single point on a slab, with a search for lower electronic states, 2 runs (72 to 76 atoms): 23 to 34 s each on 16 vCPUs (AMD EPYC).", "RPBE single point on a slab, with a search for lower electronic states, 2 runs (72 to 76 atoms): 31 to 38 s each on 16 vCPUs (AMD EPYC).", "rev-vdW-DF2 force constants of an adsorbate by finite differences in the DFT code (76 atoms): 291 s on 16 vCPUs (AMD EPYC)."]}